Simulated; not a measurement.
{"formula": "SrSnO3", "space_group": "R-3c", "property": "effective masses", "method": {"name": "r²SCAN without spin–orbit coupling or phonons, as the bare bands' conductivity masses, averaged over each edge's carriers at 300 K", "program": "The DFT code and BoltzTraP2 26.3.1", "known_error": "In our tests against HSE06 with spin–orbit coupling, r²SCAN's mean masses were 8% off for the electrons of 12 semiconductors and 13% off for the holes of nine, which were mostly too light."}, "notes": ["A carrier's mass is the harmonic mean over directions.", "The distance to the next band is the least at one k-point, among the states within 0.1 eV of the edge.", "Coordinates of k are in the reciprocal axes of the conventional cell.", "The remaining notes are on the crystal's structure and ground state.", "The gap in r²SCAN is typically 20 to 30% too narrow, by our tests."], "values": {"electron_mass_mₑ": 0.35, "electron_masses_by_direction_mₑ": {"in the ab plane": 0.37, "along c": 0.31}, "electron_density_of_states_mass_mₑ": 0.34, "effective_density_of_conduction_states_at_300_K_per_cm3": 5.1e+18, "conduction_bottom_at": "Γ", "distance_to_the_next_conduction_band_eV": 3.64, "hole_mass_mₑ": 1.8, "hole_masses_by_direction_mₑ": {"in the ab plane": 1.8, "along c": 1.9}, "hole_density_of_states_mass_mₑ": 4.3, "effective_density_of_valence_states_at_300_K_per_cm3": 2.3e+20, "valence_top_at": "zone-boundary point k = (0, 0.5, 1)", "distance_to_the_next_valence_band_eV": 0.34}, "structure": {"cell": {"a": 5.75, "c": 13.9}, "sites": [["Sr", "6a", 0, 0, 0.25], ["Sn", "6b", 0, 0, 0], ["O", "18e", 0.4389, 0, 0.25]], "relaxed_in": "r²SCAN", "starting_structure": "a calculated one from the Open Quantum Materials Database"}, "ground_state": {"method": "r²SCAN", "program": "dft", "energy_above_hull_meV_per_atom": 0, "magnetic_order": "none"}, "run_times": {"this_property": ["r²SCAN single point with band energies, 2 runs (10 atoms, 4×4×4 k-mesh): 6 s (bands at 49 k-points) and 9 s (bands at 41 k-points) on 4 vCPUs (AMD EPYC).", "r²SCAN single point with band energies, 4 runs (10 atoms, 4×4×4 k-mesh): from 7 s to 10 s (both of those: bands at 320 k-points) on 16 vCPUs (AMD EPYC), summing to 37 s.", "BoltzTraP2, band interpolation and Boltzmann transport (10 atoms, 4 bands, 601 irreducible k-points): 30 s on 4 vCPUs (AMD EPYC).", "Together these used 13 vCPU-minutes."]}}